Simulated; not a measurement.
{"formula": "PdZr3S6", "space_group": "R-3", "property": "Bader charges", "method": {"name": "r²SCAN, with Bader's analysis of the density", "program": "our DFT code", "known_error": "In our tests on over 100 crystals, our DFT code's and VASP's mean charges of an element differed by 0.01 e in the median, and by about 0.3 e at most, in perchlorates, where our DFT code's match a calculation with all the electrons."}, "notes": ["A Bader charge is not an oxidation state: in a salt it's usually smaller, and in an alloy it also counts how the atoms share the space.", "Our own script averages the atoms' charges, and gives any maximum of the density on a bond between two like atoms of a non-metal or metalloid to those atoms.", "Electrons between the atoms, as in an electride, count as an atom's unless the density has a maximum there."], "caution": "The crystal's structure or ground state is in some doubt; see the notes after the results.", "values": {"mean_charges_e": {"Pd": 0.31, "Zr": 2.1, "S": -1.1}, "mean_basin_volumes_Å3": {"Pd": 16.8, "Zr": 12.5, "S": 25.8}}, "structure": {"cell": {"a": 6.342, "c": 18.006}, "sites": [["Pd", "3a", 0, 0, 0], ["Zr", "3b", 0, 0, 0.5], ["Zr", "6c", 0, 0, 0.1724], ["S", "18f", 0.0022, 0.3387, 0.7515]], "relaxed_in": "r²SCAN", "starting_structure": "a calculated one from the Alexandria database"}, "ground_state": {"method": "r²SCAN", "program": "our DFT code", "energy_above_hull_meV_per_atom": 28, "magnetic_order": "none"}, "notes_on_the_results": {"notes": ["The remaining notes are on the crystal's structure and ground state.", "The ground state's bands, in r²SCAN, touch or overlap only slightly, and that functional can close a real gap."]}, "run_times": {"this_property": ["Our DFT code, r²SCAN single point with Bader charges (10 atoms, 200 k-points): 16 s on 4 vCPUs (AMD EPYC)."]}}